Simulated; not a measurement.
{"material": "YRh on 4H-SiC(0001)", "family": "contacts to silicon carbide", "design": {"semiconductor": "4H-SiC", "face": "(0001)", "contact": "YRh"}, "name": "YRh on 4H-SiC(0001)", "semiconductor": "4H-SiC", "semiconductor_face": "(0001)", "contact": "YRh", "contact_structure": "relaxed from COD 2310893", "contact_space_group": "Pm-3m", "spin": "none, so any magnetic order is left out", "terminating_element": null, "segregated_element": null, "method": "Periodic cells of alternating semiconductor and contact, each with two interfaces and its own orientation of the contact, which takes the strain. The learned potential PET-MAD chose each cell's endings and arrangement. Our DFT code then relaxed all but the semiconductor's middle in r²SCAN (PAW, 480 eV). A barrier joins r²SCAN's Fermi level to the bulk's HSE06 band edges through the electrostatic potential in that middle, with spin–orbit coupling in the valence edge. It is the named face's, and the interface energy is the mean of that face's and the opposite one's. The interface energy is against the bulk semiconductor and the strained contact, whose strain energy is the learned potential's, at the chemical potentials given, which are in the middle of any range that is left free, and against the pure element for any added atoms. That with no reservoir has each cell at the potentials that favour it least, of those that the two crystals allow. A relaxation has settled once its forces are under 0.12 eV/Å and the next step promises under 0.03 eV, or once they are under 0.35 eV/Å and two steps have gained under 0.03 eV.", "check_against_measurements": {"summary": "This method failed its comparison with measurements on such contacts. Against 8 published barriers of cleanly laid or reacted contacts on bare 6H-SiC, it was 0.39 eV off (root mean square), and 0.18 eV too high on average. Seven more, on oxygen-covered 3C-SiC, were 0.71 eV too low. Over all 15, the difference between two contacts was 0.51 eV off, which is worse than the 0.41 eV of predicting none, and had the right sign in only 12 of 23 pairs that differ by 0.2 eV or more. Most compounds, and interface energies, are unchecked. The calculated gaps are 0.11 to 0.14 eV under the measured ones in Hara's thesis (Kyoto University). So these values are this method's, and aren't known to be a real contact's.", "properties": {}}, "notes": ["on this polar face the barrier is rough, as the potential's slope in the semiconductor's middle is followed in a straight line to the face", "every interface is clean and at 0 K; the search lets the outer 3 to 4 Å of each crystal mix, which for a reactive metal can take up most or all of the contact, as that may be only 11 Å thick", "the search is short and can miss the lowest arrangement, and the barriers have no image lowering or band bending", "the k-mesh is shifted to leave out the zone's centre, so states at a band's very edge aren't sampled; a negative barrier means that the Fermi level lies in the band, and its size is rough", "VASP supplied the band edges' small steps from the k-mesh to the true extrema, and the spin–orbit shift", "the search could add or remove outer atoms, so the element that meets the contact needn't be the one that usually ends this face"], "caution": "Some of these results are doubtful; see the notes after them.", "electron_barrier_eV": 1.25, "hole_barrier_eV": 1.89, "hse06_band_gap_eV": 3.14, "interface_energy_J_per_m2": 1.34, "interface_energy_with_no_reservoir_J_per_m2": 1.69, "values_are": "means over the cells", "cells_without_a_result": 0, "barrier_standard_error_eV": 0.16, "barrier_standard_error_is": "from the 0.27 eV by which such a contact's cells usually scatter", "chemical_potentials_against_the_elements_eV": {"Si": -0.36, "C": -0.36, "Y": -0.89, "Rh": -0.89}, "cells": [{"contact_face": "(111)", "contact_strains_percent": [-2.7, -2.7], "area_angstrom2": 57.4, "formula": "C56Rh18Si61Y17", "electron_barrier_eV": 1.35, "hole_barrier_eV": 1.78, "interface_energy_J_per_m2": 1.37, "rough_electron_barrier_at_the_opposite_face_eV": 2.83, "k_mesh": [4, 4, 1], "largest_force_eV_per_angstrom": 0.085, "relaxation_settled": true, "thickest_mixed_layer_angstrom": 0.5, "contact_atoms": 35, "contact_atoms_over_3.6_angstrom_from_the_semiconductors": 18, "structure_from_the_learned_potential": {"lattice_angstrom": [[-1.538, 7.991, 0.0], [-6.152, -5.327, 0.0], [-2.016, 0.714, 34.154]], "species": ["Rh", "Rh", "Rh", "Y", "Y", "Y", "Rh", "Rh", "Rh", "Y", "Y", "Si", "Si", "Si", "C", "C", "C", "C", "C", "C", "C", "Si", "Si", "Si", "Si", "Si", "Si", "Si", "C", "C", "C", "C", "C", "C", "C", "Si", "Si", "Si", "Si", "Si", "Si", "Si", "C", "C", "C", "C", "C", "C", "C", "Si", "Si", "Si", "Si", "Si", "Si", "Si", "C", "C", "C", "C", "C", "C", "C", "Si", "Si", "Si", "Si", "Si", "Si", "Si", "C", "C", "C", "C", "C", "C", "C", "Si", "Si", "Si", "Si", "Si", "Si", "Si", "C", "C", "C", "C", "C", "C", "C", "Si", "Si", "Si", "Si", "Si", "Si", "Si", "C", "C", "C", "C", "C", "C", "C", "Si", "Si", "Si", "Si", "Si", "Si", "Si", "C", "C", "C", "C", "C", "C", "C", "Si", "Si", "Si", "Si", "Si", "Si", "Si", "Rh", "Rh", "Rh", "Si", "Y", "Si", "Y", "Y", "Rh", "Rh", "Rh", "Y", "Y", "Y", "Rh", "Rh", "Rh", "Y", "Y", "Y", "Rh", "Rh", "Rh", "Y", "Y", "Y"], "cartesian_positions_angstrom": [[-6.149, -1.783, -13.619], [-1.542, -0.896, -13.243], [-4.613, 2.65, -13.176], [-6.561, 0.602, -12.126], [-3.886, -2.627, -12.119], [-1.859, 1.997, -12.122], [-2.802, 4.556, -11.496], [-3.875, 0.138, -11.496], [-5.635, -4.722, -11.489], [-1.542, -0.901, -10.185], [-4.613, 2.658, -9.67], [-1.32, 4.139, -9.724], [-6.012, -3.223, -9.723], [-4.977, -0.94, -9.724], [-4.614, 4.404, -7.882], [-3.108, 1.789, -7.88], [-6.125, 1.792, -7.88], [-6.15, -3.537, -7.858], [-1.527, 4.428, -7.86], [-4.63, -0.895, -7.86], [-1.54, -0.89, -7.828], [-1.587, 0.891, -7.311], [-3.058, -1.823, -7.311], [-1.511, 6.253, -7.312], [-3.084, 3.546, -7.248], [-6.146, 3.545, -7.247], [-4.615, 0.894, -7.248], [-6.153, -1.777, -7.195], [-1.538, 0.897, -5.361], [-3.072, 3.556, -5.332], [-6.152, -1.776, -5.318], [-1.529, 6.209, -5.362], [-3.084, -1.781, -5.362], [-4.611, 0.882, -5.332], [-6.157, 3.552, -5.331], [-6.159, -3.56, -4.729], [-1.542, 4.448, -4.729], [-4.604, -0.891, -4.729], [-6.153, 1.771, -4.74], [-1.537, -0.889, -4.766], [-3.072, 1.776, -4.74], [-4.616, 4.443, -4.74], [-6.152, -3.552, -2.836], [-1.538, 4.44, -2.836], [-4.614, -0.888, -2.836], [-6.152, 1.776, -2.836], [-1.538, -0.888, -2.836], [-3.076, 1.776, -2.836], [-4.614, 4.44, -2.836], [-4.614, -2.664, -2.205], [-6.152, 0.0, -2.205], [-3.076, 0.0, -2.205], [-4.614, 2.664, -2.205], [0.0, 0.0, -2.205], [-1.538, 2.664, -2.205], [-3.076, 5.327, -2.205], [-4.614, -2.664, -0.312], [-6.152, 0.0, -0.312], [-3.076, 0.0, -0.312], [-4.614, 2.664, -0.312], [0.0, 0.0, -0.312], [-1.538, 2.664, -0.312], [-3.076, 5.327, -0.312], [-6.152, -3.552, 0.312], [-1.538, 4.44, 0.312], [-4.614, -0.888, 0.312], [-6.152, 1.776, 0.312], [-1.538, -0.888, 0.312], [-3.076, 1.776, 0.312], [-4.614, 4.44, 0.312], [-6.152, -3.552, 2.199], [-1.538, 4.44, 2.199], [-4.614, -0.888, 2.199], [-6.152, 1.776, 2.199], [-1.538, -0.888, 2.199], [-3.076, 1.776, 2.199], [-4.614, 4.44, 2.199], [-1.538, 0.888, 2.83], [-3.076, 3.552, 2.83], [-6.152, -1.776, 2.83], [-1.538, 6.215, 2.83], [-3.076, -1.776, 2.83], [-4.614, 0.888, 2.83], [-6.152, 3.552, 2.83], [-1.536, 0.88, 4.724], [-3.066, 3.554, 4.734], [-6.156, -1.767, 4.733], [-1.541, 6.208, 4.733], [-3.083, -1.772, 4.724], [-4.606, 0.897, 4.721], [-6.152, 3.553, 4.726], [-6.159, -3.547, 5.338], [-1.537, 4.44, 5.386], [-4.619, -0.871, 5.348], [-6.15, 1.769, 5.336], [-1.546, -0.9, 5.353], [-3.061, 1.776, 5.353], [-4.607, 4.444, 5.34], [-6.149, 1.765, 7.212], [-6.16, -3.546, 7.219], [-4.608, 4.446, 7.222], [-4.625, -0.855, 7.237], [-3.049, 1.777, 7.248], [-1.55, -0.909, 7.249], [-1.537, 4.439, 7.32], [-4.619, -2.643, 7.799], [-1.535, 7.984, 7.807], [-4.61, 2.658, 7.814], [-3.075, 0.003, 7.881], [-3.092, 5.316, 7.931], [-6.152, 0.024, 7.935], [-1.52, 2.654, 7.937], [-4.627, -2.618, 9.64], [-7.686, 2.647, 9.652], [-4.611, 2.655, 9.659], [-3.077, 0.005, 9.788], [-6.155, 0.047, 9.906], [-1.497, 2.634, 9.922], [-3.12, 5.301, 9.915], [-4.758, 4.378, 10.341], [-6.014, -3.636, 10.374], [-1.505, -0.849, 10.4], [-4.606, -0.903, 10.416], [-3.137, 1.788, 10.44], [-6.151, 1.907, 10.459], [-1.524, 4.439, 10.569], [-6.029, 3.815, 12.323], [-0.557, -0.338, 12.527], [-3.862, 1.985, 12.696], [-4.553, -1.792, 12.746], [-3.419, 5.054, 12.882], [-2.79, -0.072, 12.872], [-1.173, 2.422, 13.006], [-6.194, 0.568, 13.448], [-6.618, 3.211, 14.871], [-3.783, -0.242, 14.907], [-1.893, 4.299, 15.025], [-1.096, -0.925, 15.572], [-4.017, 2.532, 15.626], [-5.522, -2.131, 15.738], [-6.113, 0.702, 16.652], [-1.522, 1.59, 16.804], [-4.558, 5.157, 16.8], [-3.584, -0.163, 17.808], [-6.618, 3.292, 17.78], [-1.991, 4.302, 17.777], [-2.537, 6.891, 18.805], [-4.028, 2.518, 18.792], [-5.641, -1.968, 18.806], [-6.03, 0.769, 19.808], [-1.479, 1.487, 19.802], [-4.684, 5.176, 19.797]]}, "structure_relaxed_in_r2scan": {"lattice_angstrom": [[-1.538, 7.991, 0.0], [-6.152, -5.327, 0.0], [-2.051, 0.69, 34.149]], "species": ["Rh", "Rh", "Rh", "Y", "Y", "Y", "Rh", "Rh", "Rh", "Y", "Y", "Si", "Si", "Si", "C", "C", "C", "C", "C", "C", "C", "Si", "Si", "Si", "Si", "Si", "Si", "Si", "C", "C", "C", "C", "C", "C", "C", "Si", "Si", "Si", "Si", "Si", "Si", "Si", "C", "C", "C", "C", "C", "C", "C", "Si", "Si", "Si", "Si", "Si", "Si", "Si", "C", "C", "C", "C", "C", "C", "C", "Si", "Si", "Si", "Si", "Si", "Si", "Si", "C", "C", "C", "C", "C", "C", "C", "Si", "Si", "Si", "Si", "Si", "Si", "Si", "C", "C", "C", "C", "C", "C", "C", "Si", "Si", "Si", "Si", "Si", "Si", "Si", "C", "C", "C", "C", "C", "C", "C", "Si", "Si", "Si", "Si", "Si", "Si", "Si", "C", "C", "C", "C", "C", "C", "C", "Si", "Si", "Si", "Si", "Si", "Si", "Si", "Rh", "Rh", "Rh", "Si", "Y", "Si", "Y", "Y", "Rh", "Rh", "Rh", "Y", "Y", "Y", "Rh", "Rh", "Rh", "Y", "Y", "Y", "Rh", "Rh", "Rh", "Y", "Y", "Y"], "cartesian_positions_angstrom": [[-6.126, -1.778, -13.63], [-1.518, -0.894, -13.249], [-4.598, 2.65, -13.201], [-6.542, 0.61, -12.123], [-3.879, -2.635, -12.088], [-1.869, 2.003, -12.129], [-2.789, 4.548, -11.474], [-3.874, 0.136, -11.453], [-5.62, -4.705, -11.456], [-1.528, -0.899, -10.138], [-4.61, 2.656, -9.633], [-1.331, 4.146, -9.708], [-6.032, -3.235, -9.702], [-4.976, -0.914, -9.703], [-4.61, 4.412, -7.887], [-3.105, 1.782, -7.882], [-6.133, 1.793, -7.884], [-6.154, -3.532, -7.855], [-1.523, 4.426, -7.859], [-4.637, -0.898, -7.858], [-1.541, -0.889, -7.825], [-1.583, 0.887, -7.289], [-3.058, -1.812, -7.293], [-1.518, 6.25, -7.292], [-3.079, 3.548, -7.242], [-6.151, 3.549, -7.243], [-4.618, 0.891, -7.24], [-6.155, -1.777, -7.172], [-1.538, 0.897, -5.362], [-3.076, 3.555, -5.337], [-6.153, -1.776, -5.312], [-1.532, 6.208, -5.364], [-3.087, -1.78, -5.364], [-4.612, 0.883, -5.336], [-6.158, 3.55, -5.337], [-6.159, -3.56, -4.722], [-1.543, 4.448, -4.722], [-4.605, -0.89, -4.721], [-6.156, 1.77, -4.733], [-1.539, -0.889, -4.752], [-3.07, 1.776, -4.732], [-4.619, 4.444, -4.733], [-6.152, -3.552, -2.836], [-1.538, 4.44, -2.836], [-4.614, -0.888, -2.836], [-6.152, 1.776, -2.836], [-1.538, -0.888, -2.836], [-3.076, 1.776, -2.836], [-4.614, 4.44, -2.836], [-4.614, -2.664, -2.205], [-6.152, 0.0, -2.205], [-3.076, 0.0, -2.205], [-4.614, 2.664, -2.205], [0.0, 0.0, -2.205], [-1.538, 2.664, -2.205], [-3.076, 5.327, -2.205], [-4.614, -2.664, -0.312], [-6.152, 0.0, -0.312], [-3.076, 0.0, -0.312], [-4.614, 2.664, -0.312], [0.0, 0.0, -0.312], [-1.538, 2.664, -0.312], [-3.076, 5.327, -0.312], [-6.152, -3.552, 0.312], [-1.538, 4.44, 0.312], [-4.614, -0.888, 0.312], [-6.152, 1.776, 0.312], [-1.538, -0.888, 0.312], [-3.076, 1.776, 0.312], [-4.614, 4.44, 0.312], [-6.152, -3.552, 2.199], [-1.538, 4.44, 2.199], [-4.614, -0.888, 2.199], [-6.152, 1.776, 2.199], [-1.538, -0.888, 2.199], [-3.076, 1.776, 2.199], [-4.614, 4.44, 2.199], [-1.538, 0.888, 2.83], [-3.076, 3.552, 2.83], [-6.152, -1.776, 2.83], [-1.538, 6.215, 2.83], [-3.076, -1.776, 2.83], [-4.614, 0.888, 2.83], [-6.152, 3.552, 2.83], [-1.534, 0.879, 4.729], [-3.066, 3.553, 4.738], [-6.153, -1.769, 4.738], [-1.539, 6.208, 4.738], [-3.081, -1.773, 4.728], [-4.604, 0.897, 4.725], [-6.15, 3.553, 4.732], [-6.156, -3.548, 5.338], [-1.535, 4.439, 5.38], [-4.616, -0.871, 5.343], [-6.149, 1.769, 5.334], [-1.542, -0.9, 5.349], [-3.058, 1.776, 5.349], [-4.605, 4.443, 5.338], [-6.147, 1.766, 7.215], [-6.155, -3.547, 7.226], [-4.603, 4.445, 7.227], [-4.617, -0.859, 7.236], [-3.048, 1.776, 7.252], [-1.542, -0.907, 7.252], [-1.533, 4.439, 7.325], [-4.613, -2.644, 7.797], [-1.528, 7.985, 7.811], [-4.61, 2.656, 7.81], [-3.069, 0.001, 7.876], [-3.087, 5.318, 7.93], [-6.144, 0.023, 7.925], [-1.515, 2.653, 7.934], [-4.616, -2.621, 9.641], [-7.668, 2.65, 9.663], [-4.603, 2.658, 9.659], [-3.064, 0.006, 9.786], [-6.138, 0.047, 9.888], [-1.491, 2.636, 9.933], [-3.109, 5.313, 9.925], [-4.742, 4.379, 10.343], [-6.004, -3.627, 10.377], [-1.489, -0.837, 10.409], [-4.598, -0.906, 10.398], [-3.129, 1.785, 10.424], [-6.132, 1.896, 10.467], [-1.509, 4.453, 10.57], [-6.032, 3.822, 12.342], [-0.57, -0.314, 12.564], [-3.927, 1.995, 12.653], [-4.553, -1.77, 12.734], [-3.413, 5.071, 12.854], [-2.791, -0.036, 12.873], [-1.19, 2.464, 12.917], [-6.231, 0.55, 13.445], [-6.643, 3.235, 14.867], [-3.824, -0.247, 14.887], [-1.905, 4.305, 15.027], [-1.114, -0.935, 15.553], [-4.018, 2.533, 15.575], [-5.559, -2.15, 15.713], [-6.117, 0.7, 16.689], [-1.539, 1.57, 16.833], [-4.583, 5.14, 16.811], [-3.598, -0.178, 17.808], [-6.615, 3.28, 17.793], [-2.017, 4.29, 17.768], [-2.546, 6.884, 18.806], [-4.043, 2.496, 18.803], [-5.653, -1.989, 18.788], [-6.045, 0.725, 19.829], [-1.5, 1.486, 19.814], [-4.694, 5.17, 19.809]]}}, {"contact_face": "(110)", "contact_strains_percent": [6.1, -6.4], "area_angstrom2": 65.5, "formula": "C64Rh24Si73Y24", "electron_barrier_eV": 1.14, "hole_barrier_eV": 2.0, "interface_energy_J_per_m2": 1.23, "rough_electron_barrier_at_the_opposite_face_eV": 1.11, "k_mesh": [4, 4, 1], "largest_force_eV_per_angstrom": 0.042, "relaxation_settled": true, "thickest_mixed_layer_angstrom": 1.9, "contact_atoms": 48, "contact_atoms_over_3.6_angstrom_from_the_semiconductors": 28, "structure_from_the_learned_potential": {"lattice_angstrom": [[-6.152, 0.0, 0.0], [3.076, -10.655, 0.0], [-3.076, 2.579, 37.285]], "species": ["Y", "Rh", "Rh", "Rh", "Y", "Y", "Rh", "Y", "Y", "Y", "Y", "Y", "Rh", "Rh", "Rh", "Rh", "Si", "Si", "Si", "Si", "Si", "Si", "Si", "Si", "C", "C", "C", "C", "C", "C", "C", "C", "Si", "Si", "Si", "Si", "Si", "Si", "Si", "Si", "C", "C", "C", "C", "C", "C", "C", "C", "Si", "Si", "Si", "Si", "Si", "Si", "Si", "Si", "C", "C", "C", "C", "C", "C", "C", "C", "Si", "Si", "Si", "Si", "Si", "Si", "Si", "Si", "C", "C", "C", "C", "C", "C", "C", "C", "Si", "Si", "Si", "Si", "Si", "Si", "Si", "Si", "C", "C", "C", "C", "C", "C", "C", "C", "Si", "Si", "Si", "Si", "Si", "Si", "Si", "Si", "C", "C", "C", "C", "C", "C", "C", "C", "Si", "Si", "Si", "Si", "Si", "Si", "Si", "Si", "C", "C", "C", "C", "C", "C", "C", "C", "Si", "Si", "Si", "Si", "Si", "Si", "Si", "Si", "C", "C", "C", "C", "C", "C", "C", "C", "Si", "Si", "Si", "Si", "Si", "Si", "Si", "Si", "Rh", "Rh", "Rh", "Rh", "Y", "Y", "Y", "Y", "Si", "Y", "Y", "Y", "Y", "Rh", "Rh", "Rh", "Rh", "Y", "Rh", "Y", "Rh", "Y", "Rh", "Y", "Rh", "Y", "Rh", "Y", "Rh", "Y", "Rh", "Y", "Rh"], "cartesian_positions_angstrom": [[-3.759, -6.609, -14.79], [-3.078, -3.891, -14.55], [1.712, -9.286, -14.567], [-5.28, -1.258, -14.482], [-0.027, -3.99, -14.384], [-1.339, -9.208, -14.394], [-0.662, -6.609, -14.375], [-2.202, -1.26, -14.297], [-2.436, -5.368, -12.165], [1.047, -7.846, -12.106], [-4.401, -2.673, -12.063], [3.006, -10.514, -12.034], [-1.525, -2.71, -11.263], [-3.171, -0.166, -11.214], [-1.591, -8.063, -11.208], [0.176, -5.225, -11.186], [-3.398, -8.525, -9.775], [-1.418, -0.888, -9.768], [0.019, -9.018, -9.758], [-3.038, -3.804, -9.739], [0.2, -3.398, -9.744], [-4.352, -6.138, -9.74], [-4.859, -1.013, -9.737], [-1.492, -6.236, -9.715], [-3.123, -8.848, -7.902], [-0.02, -8.902, -7.888], [-3.054, -3.57, -7.87], [-1.549, -0.9, -7.882], [-4.644, -0.894, -7.868], [0.021, -3.548, -7.868], [-1.507, -6.231, -7.851], [1.564, -6.195, -7.853], [-1.58, -9.762, -7.278], [-3.087, -1.782, -7.268], [0.029, -7.117, -7.254], [-1.51, -4.446, -7.242], [1.523, -9.775, -7.25], [-4.6, -4.434, -7.221], [-3.066, -7.096, -7.217], [-0.016, -1.781, -7.22], [1.532, -9.77, -5.359], [0.014, -7.108, -5.361], [-1.529, -4.441, -5.353], [-1.551, -9.764, -5.374], [-3.067, -7.103, -5.338], [-4.61, -4.436, -5.34], [-0.009, -1.777, -5.34], [-3.082, -1.776, -5.368], [-3.081, -8.881, -4.72], [1.544, -6.215, -4.717], [0.002, -3.552, -4.713], [-0.006, -8.882, -4.727], [-1.527, -6.218, -4.72], [-3.071, -3.55, -4.721], [-4.62, -0.886, -4.727], [-1.546, -0.889, -4.72], [-3.076, -8.879, -2.836], [1.538, -6.215, -2.836], [0.0, -3.552, -2.836], [0.0, -8.879, -2.836], [-1.538, -6.215, -2.836], [-3.076, -3.552, -2.836], [-4.614, -0.888, -2.836], [-1.538, -0.888, -2.836], [-1.538, -7.991, -2.205], [-3.076, -5.327, -2.205], [-4.614, -2.664, -2.205], [1.538, -7.991, -2.205], [0.0, -5.327, -2.205], [-1.538, -2.664, -2.205], [-3.076, 0.0, -2.205], [0.0, 0.0, -2.205], [-1.538, -7.991, -0.312], [-3.076, -5.327, -0.312], [-4.614, -2.664, -0.312], [1.538, -7.991, -0.312], [0.0, -5.327, -0.312], [-1.538, -2.664, -0.312], [-3.076, 0.0, -0.312], [0.0, 0.0, -0.312], [-3.076, -8.879, 0.312], [1.538, -6.215, 0.312], [0.0, -3.552, 0.312], [0.0, -8.879, 0.312], [-1.538, -6.215, 0.312], [-3.076, -3.552, 0.312], [-4.614, -0.888, 0.312], [-1.538, -0.888, 0.312], [-3.076, -8.879, 2.199], [1.538, -6.215, 2.199], [0.0, -3.552, 2.199], [0.0, -8.879, 2.199], [-1.538, -6.215, 2.199], [-3.076, -3.552, 2.199], [-4.614, -0.888, 2.199], [-1.538, -0.888, 2.199], [1.538, -9.767, 2.83], [0.0, -7.103, 2.83], [-1.538, -4.44, 2.83], [-1.538, -9.767, 2.83], [-3.076, -7.103, 2.83], [-4.614, -4.44, 2.83], [0.0, -1.776, 2.83], [-3.076, -1.776, 2.83], [1.539, -9.769, 4.731], [0.004, -7.107, 4.727], [-1.537, -4.438, 4.72], [-1.536, -9.761, 4.731], [-3.075, -7.1, 4.729], [-4.616, -4.44, 4.732], [-0.002, -1.772, 4.737], [-3.076, -1.772, 4.725], [-3.078, -8.876, 5.345], [1.536, -6.217, 5.353], [-0.006, -3.553, 5.351], [0.007, -8.881, 5.355], [-1.53, -6.212, 5.338], [-3.072, -3.548, 5.337], [-4.61, -0.881, 5.346], [-1.545, -0.888, 5.358], [-3.068, -3.546, 7.222], [-1.525, -6.21, 7.224], [-4.609, -0.88, 7.241], [-0.01, -3.555, 7.249], [-3.079, -8.879, 7.24], [1.538, -6.219, 7.254], [-1.552, -0.887, 7.268], [0.01, -8.879, 7.262], [-4.611, -2.668, 7.831], [-3.063, -5.322, 7.834], [-0.002, -0.004, 7.846], [-1.537, -7.98, 7.836], [0.001, -5.33, 7.892], [1.547, -7.989, 7.895], [-1.545, -2.666, 7.892], [-3.088, 0.01, 7.911], [-4.617, -2.681, 9.687], [-3.053, -5.319, 9.691], [-0.006, -0.027, 9.736], [-1.549, -7.974, 9.708], [0.004, -5.336, 9.837], [-1.555, -2.657, 9.842], [1.564, -7.992, 9.851], [-0.037, -10.623, 9.879], [-3.016, -8.92, 10.366], [1.607, -6.174, 10.403], [-4.657, -0.953, 10.407], [0.025, -3.532, 10.412], [-3.113, -3.579, 10.408], [-0.046, -8.79, 10.464], [-1.545, -0.859, 10.423], [-1.561, -6.23, 10.456], [-4.571, -2.657, 12.188], [3.02, -10.566, 12.176], [-2.938, -5.28, 12.234], [-1.201, -7.904, 12.441], [-3.243, -0.039, 12.829], [1.874, -7.886, 12.838], [0.149, -5.277, 12.9], [-1.57, -2.668, 12.88], [-2.265, -9.411, 14.057], [-4.756, -2.597, 15.101], [-2.691, -5.388, 15.113], [-1.112, -0.116, 15.581], [-0.291, -7.914, 15.5], [-3.44, -8.05, 15.641], [-1.006, -10.607, 15.71], [0.458, -5.256, 15.643], [-1.716, -2.774, 15.634], [-2.986, -1.393, 17.987], [0.14, -1.349, 17.924], [-2.222, -9.328, 18.028], [0.849, -9.341, 17.962], [-0.664, -4.008, 17.883], [-3.74, -4.014, 17.807], [1.621, -6.647, 17.952], [-1.494, -6.662, 17.89], [2.0, -10.658, 20.421], [-1.072, -10.674, 20.472], [-0.278, -8.017, 20.413], [-3.356, -8.004, 20.46], [-4.893, -2.671, 20.309], [-1.885, -2.66, 20.38], [-2.623, -5.356, 20.285], [0.531, -5.366, 20.357]]}, "structure_relaxed_in_r2scan": {"lattice_angstrom": [[-6.152, 0.0, 0.0], [3.076, -10.655, 0.0], [-3.065, 2.611, 37.33]], "species": ["Y", "Rh", "Rh", "Rh", "Y", "Y", "Rh", "Y", "Y", "Y", "Y", "Y", "Rh", "Rh", "Rh", "Rh", "Si", "Si", "Si", "Si", "Si", "Si", "Si", "Si", "C", "C", "C", "C", "C", "C", "C", "C", "Si", "Si", "Si", "Si", "Si", "Si", "Si", "Si", "C", "C", "C", "C", "C", "C", "C", "C", "Si", "Si", "Si", "Si", "Si", "Si", "Si", "Si", "C", "C", "C", "C", "C", "C", "C", "C", "Si", "Si", "Si", "Si", "Si", "Si", "Si", "Si", "C", "C", "C", "C", "C", "C", "C", "C", "Si", "Si", "Si", "Si", "Si", "Si", "Si", "Si", "C", "C", "C", "C", "C", "C", "C", "C", "Si", "Si", "Si", "Si", "Si", "Si", "Si", "Si", "C", "C", "C", "C", "C", "C", "C", "C", "Si", "Si", "Si", "Si", "Si", "Si", "Si", "Si", "C", "C", "C", "C", "C", "C", "C", "C", "Si", "Si", "Si", "Si", "Si", "Si", "Si", "Si", "C", "C", "C", "C", "C", "C", "C", "C", "Si", "Si", "Si", "Si", "Si", "Si", "Si", "Si", "Rh", "Rh", "Rh", "Rh", "Y", "Y", "Y", "Y", "Si", "Y", "Y", "Y", "Y", "Rh", "Rh", "Rh", "Rh", "Y", "Rh", "Y", "Rh", "Y", "Rh", "Y", "Rh", "Y", "Rh", "Y", "Rh", "Y", "Rh", "Y", "Rh"], "cartesian_positions_angstrom": [[-3.764, -6.661, -14.804], [-3.087, -3.95, -14.526], [1.696, -9.315, -14.559], [-5.319, -1.297, -14.456], [-0.054, -4.05, -14.363], [-1.327, -9.24, -14.382], [-0.683, -6.646, -14.317], [-2.21, -1.298, -14.294], [-2.506, -5.374, -12.127], [1.079, -7.894, -12.088], [-4.42, -2.674, -12.065], [2.998, -10.538, -12.019], [-1.542, -2.71, -11.278], [-3.172, -0.177, -11.207], [-1.544, -8.043, -11.23], [0.15, -5.209, -11.168], [-3.354, -8.524, -9.793], [-1.416, -0.881, -9.766], [0.01, -9.016, -9.762], [-3.015, -3.773, -9.756], [0.168, -3.382, -9.747], [-4.38, -6.181, -9.746], [-4.865, -0.985, -9.742], [-1.498, -6.237, -9.718], [-3.117, -8.839, -7.905], [-0.012, -8.895, -7.89], [-3.054, -3.565, -7.882], [-1.54, -0.892, -7.879], [-4.644, -0.89, -7.87], [0.018, -3.535, -7.866], [-1.508, -6.222, -7.852], [1.566, -6.189, -7.856], [-1.573, -9.757, -7.284], [-3.083, -1.774, -7.276], [0.027, -7.109, -7.256], [-1.51, -4.439, -7.242], [1.53, -9.769, -7.252], [-4.602, -4.43, -7.23], [-3.065, -7.092, -7.219], [-0.012, -1.775, -7.212], [1.535, -9.769, -5.355], [0.013, -7.108, -5.357], [-1.529, -4.44, -5.348], [-1.549, -9.763, -5.372], [-3.068, -7.1, -5.334], [-4.609, -4.435, -5.341], [-0.007, -1.777, -5.332], [-3.081, -1.777, -5.366], [-3.078, -8.879, -4.724], [1.544, -6.213, -4.721], [0.003, -3.551, -4.716], [-0.004, -8.88, -4.732], [-1.527, -6.215, -4.723], [-3.071, -3.548, -4.725], [-4.616, -0.884, -4.73], [-1.546, -0.888, -4.724], [-3.076, -8.879, -2.836], [1.538, -6.215, -2.836], [0.0, -3.552, -2.836], [0.0, -8.879, -2.836], [-1.538, -6.215, -2.836], [-3.076, -3.552, -2.836], [-4.614, -0.888, -2.836], [-1.538, -0.888, -2.836], [-1.538, -7.991, -2.205], [-3.076, -5.327, -2.205], [-4.614, -2.664, -2.205], [1.538, -7.991, -2.205], [0.0, -5.327, -2.205], [-1.538, -2.664, -2.205], [-3.076, 0.0, -2.205], [0.0, 0.0, -2.205], [-1.538, -7.991, -0.312], [-3.076, -5.327, -0.312], [-4.614, -2.664, -0.312], [1.538, -7.991, -0.312], [0.0, -5.327, -0.312], [-1.538, -2.664, -0.312], [-3.076, 0.0, -0.312], [0.0, 0.0, -0.312], [-3.076, -8.879, 0.312], [1.538, -6.215, 0.312], [0.0, -3.552, 0.312], [0.0, -8.879, 0.312], [-1.538, -6.215, 0.312], [-3.076, -3.552, 0.312], [-4.614, -0.888, 0.312], [-1.538, -0.888, 0.312], [-3.076, -8.879, 2.199], [1.538, -6.215, 2.199], [0.0, -3.552, 2.199], [0.0, -8.879, 2.199], [-1.538, -6.215, 2.199], [-3.076, -3.552, 2.199], [-4.614, -0.888, 2.199], [-1.538, -0.888, 2.199], [1.538, -9.767, 2.83], [0.0, -7.103, 2.83], [-1.538, -4.44, 2.83], [-1.538, -9.767, 2.83], [-3.076, -7.103, 2.83], [-4.614, -4.44, 2.83], [0.0, -1.776, 2.83], [-3.076, -1.776, 2.83], [1.539, -9.772, 4.726], [0.004, -7.108, 4.723], [-1.536, -4.44, 4.715], [-1.536, -9.763, 4.726], [-3.075, -7.101, 4.727], [-4.614, -4.439, 4.73], [-0.001, -1.775, 4.735], [-3.076, -1.774, 4.721], [-3.079, -8.877, 5.345], [1.535, -6.216, 5.355], [-0.006, -3.554, 5.355], [0.008, -8.881, 5.356], [-1.529, -6.212, 5.34], [-3.069, -3.548, 5.34], [-4.609, -0.881, 5.346], [-1.544, -0.889, 5.36], [-3.064, -3.544, 7.219], [-1.523, -6.206, 7.22], [-4.605, -0.88, 7.234], [-0.01, -3.555, 7.25], [-3.079, -8.88, 7.232], [1.537, -6.215, 7.25], [-1.551, -0.885, 7.267], [0.014, -8.876, 7.256], [-4.609, -2.667, 7.824], [-3.062, -5.32, 7.831], [0.004, -0.005, 7.845], [-1.536, -7.978, 7.83], [0.002, -5.328, 7.907], [1.551, -7.984, 7.9], [-1.542, -2.662, 7.903], [-3.087, 0.016, 7.916], [-4.611, -2.676, 9.673], [-3.051, -5.31, 9.682], [0.006, -0.024, 9.727], [-1.55, -7.967, 9.687], [0.004, -5.331, 9.841], [-1.553, -2.651, 9.843], [1.567, -7.983, 9.838], [-0.03, -10.612, 9.864], [-3.012, -8.914, 10.352], [1.61, -6.169, 10.414], [-4.638, -0.952, 10.408], [0.032, -3.523, 10.423], [-3.118, -3.574, 10.404], [-0.05, -8.776, 10.465], [-1.542, -0.848, 10.422], [-1.57, -6.234, 10.458], [-4.585, -2.649, 12.184], [3.041, -10.519, 12.16], [-2.939, -5.295, 12.227], [-1.155, -7.984, 12.521], [-3.236, -0.009, 12.839], [1.897, -7.906, 12.84], [0.118, -5.308, 12.901], [-1.632, -2.708, 12.896], [-2.284, -9.471, 14.107], [-4.762, -2.57, 15.055], [-2.735, -5.408, 15.09], [-1.126, -0.165, 15.675], [-0.297, -7.898, 15.531], [-3.429, -8.115, 15.652], [-1.026, -10.583, 15.75], [0.412, -5.223, 15.622], [-1.73, -2.816, 15.612], [-3.021, -1.417, 18.022], [0.1, -1.332, 18.038], [-2.219, -9.324, 18.08], [0.86, -9.359, 18.017], [-0.664, -4.005, 17.876], [-3.742, -4.029, 17.865], [1.619, -6.642, 17.957], [-1.482, -6.67, 17.958], [1.986, -10.662, 20.497], [-1.069, -10.683, 20.486], [-0.27, -8.018, 20.476], [-3.371, -8.006, 20.467], [-4.896, -2.677, 20.356], [-1.877, -2.668, 20.391], [-2.629, -5.366, 20.31], [0.518, -5.369, 20.345]]}}, {"contact_face": "(111)", "contact_strains_percent": [-4.5, -4.5], "area_angstrom2": 73.7, "formula": "C72Rh23Si80Y23", "electron_barrier_eV": 1.26, "hole_barrier_eV": 1.88, "interface_energy_J_per_m2": 1.42, "rough_electron_barrier_at_the_opposite_face_eV": 2.24, "k_mesh": [4, 4, 1], "largest_force_eV_per_angstrom": 0.106, "relaxation_settled": true, "thickest_mixed_layer_angstrom": 1.2, "contact_atoms": 46, "contact_atoms_over_3.6_angstrom_from_the_semiconductors": 26, "structure_from_the_learned_potential": {"lattice_angstrom": [[9.227, 0.0, 0.0], [-4.614, 7.991, 0.0], [-2.547, -1.428, 34.6]], "species": ["Rh", "Rh", "Rh", "Rh", "Y", "Y", "Y", "Y", "Rh", "Rh", "Rh", "Si", "Rh", "Y", "Y", "Y", "Si", "Si", "Si", "Si", "Si", "Si", "C", "C", "C", "C", "C", "C", "C", "C", "C", "Si", "Si", "Si", "Si", "Si", "Si", "Si", "Si", "Si", "C", "C", "C", "C", "C", "C", "C", "C", "C", "Si", "Si", "Si", "Si", "Si", "Si", "Si", "Si", "Si", "C", "C", "C", "C", "C", "C", "C", "C", "C", "Si", "Si", "Si", "Si", "Si", "Si", "Si", "Si", "Si", "C", "C", "C", "C", "C", "C", "C", "C", "C", "Si", "Si", "Si", "Si", "Si", "Si", "Si", "Si", "Si", "C", "C", "C", "C", "C", "C", "C", "C", "C", "Si", "Si", "Si", "Si", "Si", "Si", "Si", "Si", "Si", "C", "C", "C", "C", "C", "C", "C", "C", "C", "Si", "Si", "Si", "Si", "Si", "Si", "Si", "Si", "Si", "C", "C", "C", "C", "C", "C", "C", "C", "C", "Si", "Si", "Si", "Si", "Si", "Si", "Si", "Si", "Si", "C", "C", "C", "C", "C", "C", "C", "C", "C", "Si", "Si", "Si", "Si", "Si", "Si", "Si", "Si", "Si", "Rh", "Rh", "Rh", "Si", "Y", "Y", "Y", "Y", "Rh", "Rh", "Rh", "Rh", "Y", "Y", "Y", "Y", "Rh", "Rh", "Rh", "Rh", "Y", "Y", "Y", "Y", "Rh", "Rh", "Rh", "Rh", "Y", "Y", "Y", "Y"], "cartesian_positions_angstrom": [[-3.89, 7.579, -13.923], [0.736, 7.576, -13.982], [-1.598, 3.58, -13.777], [3.027, 3.613, -13.84], [-1.56, 6.293, -13.017], [5.433, 2.124, -12.67], [0.6, 2.155, -12.658], [3.026, 6.518, -12.602], [0.846, 4.904, -11.916], [3.001, 1.066, -11.885], [5.177, 4.895, -11.872], [3.024, 3.649, -11.484], [7.616, 1.203, -10.999], [-1.599, 4.084, -10.455], [0.261, 7.217, -10.334], [-3.36, 7.283, -10.341], [1.312, 4.03, -9.759], [3.424, 1.876, -9.734], [4.748, 4.034, -9.724], [3.061, 7.235, -9.752], [0.175, 1.907, -9.639], [5.9, 1.88, -9.585], [-3.077, 7.105, -7.909], [1.536, 4.427, -7.91], [-1.545, 4.431, -7.907], [0.0, 7.107, -7.892], [4.602, 4.44, -7.878], [3.081, 1.774, -7.862], [3.074, 7.12, -7.868], [0.006, 1.774, -7.788], [6.138, 1.78, -7.753], [-1.541, 6.207, -7.347], [1.507, 6.225, -7.295], [4.644, 6.234, -7.288], [1.55, 0.846, -7.254], [-0.044, 3.575, -7.244], [6.184, 3.582, -7.227], [4.606, 0.839, -7.215], [3.07, 3.552, -7.244], [7.689, 0.892, -7.213], [1.543, 6.208, -5.372], [4.608, 0.883, -5.326], [3.073, 3.551, -5.354], [4.612, 6.213, -5.369], [7.691, 0.885, -5.329], [6.15, 3.561, -5.331], [-1.537, 6.214, -5.373], [1.547, 0.886, -5.347], [0.001, 3.558, -5.342], [3.076, 7.094, -4.733], [6.146, 1.779, -4.723], [4.613, 4.445, -4.728], [-3.066, 7.095, -4.745], [0.009, 1.778, -4.728], [-1.538, 4.454, -4.733], [-0.007, 7.09, -4.741], [3.075, 1.772, -4.722], [1.535, 4.442, -4.729], [3.076, 7.103, -2.836], [6.152, 1.776, -2.836], [4.614, 4.44, -2.836], [-3.076, 7.103, -2.836], [0.0, 1.776, -2.836], [-1.538, 4.44, -2.836], [0.0, 7.103, -2.836], [3.076, 1.776, -2.836], [1.538, 4.44, -2.836], [0.0, 0.0, -2.205], [7.69, 2.664, -2.205], [6.152, 5.327, -2.205], [-1.538, 7.991, -2.205], [1.538, 2.664, -2.205], [0.0, 5.327, -2.205], [1.538, 7.991, -2.205], [4.614, 2.664, -2.205], [3.076, 5.327, -2.205], [0.0, 0.0, -0.312], [7.69, 2.664, -0.312], [6.152, 5.327, -0.312], [-1.538, 7.991, -0.312], [1.538, 2.664, -0.312], [0.0, 5.327, -0.312], [1.538, 7.991, -0.312], [4.614, 2.664, -0.312], [3.076, 5.327, -0.312], [3.076, 7.103, 0.312], [6.152, 1.776, 0.312], [4.614, 4.44, 0.312], [-3.076, 7.103, 0.312], [0.0, 1.776, 0.312], [-1.538, 4.44, 0.312], [0.0, 7.103, 0.312], [3.076, 1.776, 0.312], [1.538, 4.44, 0.312], [3.076, 7.103, 2.199], [6.152, 1.776, 2.199], [4.614, 4.44, 2.199], [-3.076, 7.103, 2.199], [0.0, 1.776, 2.199], [-1.538, 4.44, 2.199], [0.0, 7.103, 2.199], [3.076, 1.776, 2.199], [1.538, 4.44, 2.199], [1.538, 6.215, 2.83], [4.614, 0.888, 2.83], [3.076, 3.552, 2.83], [4.614, 6.215, 2.83], [7.69, 0.888, 2.83], [6.152, 3.552, 2.83], [-1.538, 6.215, 2.83], [1.538, 0.888, 2.83], [0.0, 3.552, 2.83], [1.543, 6.219, 4.724], [4.616, 0.893, 4.721], [3.082, 3.552, 4.723], [4.611, 6.215, 4.736], [7.687, 0.888, 4.737], [6.146, 3.549, 4.73], [-1.54, 6.217, 4.727], [1.537, 0.891, 4.732], [0.001, 3.551, 4.728], [3.076, 7.104, 5.367], [6.148, 1.775, 5.363], [4.613, 4.439, 5.361], [-3.08, 7.106, 5.351], [-0.004, 1.775, 5.357], [-1.545, 4.436, 5.335], [0.005, 7.111, 5.33], [3.082, 1.779, 5.343], [1.548, 4.441, 5.332], [3.085, 1.78, 7.229], [0.008, 7.11, 7.208], [1.556, 4.44, 7.211], [-3.082, 7.11, 7.25], [-1.551, 4.434, 7.22], [-0.008, 1.776, 7.258], [4.617, 4.441, 7.268], [3.076, 7.106, 7.28], [6.146, 1.774, 7.272], [3.086, 0.004, 7.837], [0.004, 5.323, 7.773], [1.546, 2.666, 7.842], [-3.068, 5.337, 7.866], [3.076, 5.328, 7.896], [4.612, 7.997, 7.91], [4.609, 2.662, 7.904], [7.679, 2.668, 7.89], [1.53, 7.988, 7.9], [3.107, -0.0, 9.718], [0.008, 5.318, 9.611], [1.553, 2.665, 9.713], [-3.039, 5.363, 9.773], [3.078, 5.328, 9.836], [4.609, 8.008, 9.862], [7.667, 2.674, 9.815], [4.608, 2.663, 9.828], [6.137, -0.013, 9.83], [-0.024, 7.017, 10.358], [3.055, 1.747, 10.448], [1.491, 4.434, 10.342], [4.656, 4.456, 10.394], [0.012, 1.825, 10.408], [-3.017, 7.171, 10.416], [-1.464, 4.472, 10.38], [3.049, 7.107, 10.524], [6.134, 1.76, 10.516], [6.159, 5.384, 12.06], [0.151, 4.97, 12.247], [2.552, 1.048, 12.658], [0.731, 2.615, 12.589], [3.324, 3.822, 13.155], [0.762, 7.794, 13.1], [4.683, 7.566, 13.107], [7.156, 3.064, 13.168], [-1.74, 6.302, 14.217], [2.765, 6.178, 14.68], [5.08, 2.187, 14.745], [0.374, 1.961, 14.767], [0.416, 4.767, 15.168], [2.789, 0.797, 15.464], [5.29, 4.977, 15.432], [7.348, 0.768, 15.716], [2.822, 3.519, 16.38], [0.456, 7.446, 16.546], [-1.8, 3.459, 16.544], [-4.125, 7.513, 16.652], [-1.743, 6.137, 17.547], [0.546, 2.242, 17.628], [2.752, 6.035, 17.576], [5.035, 2.212, 17.629], [0.478, 4.83, 18.763], [2.786, 0.816, 18.718], [5.133, 4.841, 18.584], [7.4, 0.813, 18.702], [-4.137, 7.52, 19.628], [-1.803, 3.462, 19.671], [0.497, 7.508, 19.638], [2.774, 3.475, 19.73]]}, "structure_relaxed_in_r2scan": {"lattice_angstrom": [[9.227, 0.0, 0.0], [-4.614, 7.991, 0.0], [-2.568, -1.442, 34.619]], "species": ["Rh", "Rh", "Rh", "Rh", "Y", "Y", "Y", "Y", "Rh", "Rh", "Rh", "Si", "Rh", "Y", "Y", "Y", "Si", "Si", "Si", "Si", "Si", "Si", "C", "C", "C", "C", "C", "C", "C", "C", "C", "Si", "Si", "Si", "Si", "Si", "Si", "Si", "Si", "Si", "C", "C", "C", "C", "C", "C", "C", "C", "C", "Si", "Si", "Si", "Si", "Si", "Si", "Si", "Si", "Si", "C", "C", "C", "C", "C", "C", "C", "C", "C", "Si", "Si", "Si", "Si", "Si", "Si", "Si", "Si", "Si", "C", "C", "C", "C", "C", "C", "C", "C", "C", "Si", "Si", "Si", "Si", "Si", "Si", "Si", "Si", "Si", "C", "C", "C", "C", "C", "C", "C", "C", "C", "Si", "Si", "Si", "Si", "Si", "Si", "Si", "Si", "Si", "C", "C", "C", "C", "C", "C", "C", "C", "C", "Si", "Si", "Si", "Si", "Si", "Si", "Si", "Si", "Si", "C", "C", "C", "C", "C", "C", "C", "C", "C", "Si", "Si", "Si", "Si", "Si", "Si", "Si", "Si", "Si", "C", "C", "C", "C", "C", "C", "C", "C", "C", "Si", "Si", "Si", "Si", "Si", "Si", "Si", "Si", "Si", "Rh", "Rh", "Rh", "Si", "Y", "Y", "Y", "Y", "Rh", "Rh", "Rh", "Rh", "Y", "Y", "Y", "Y", "Rh", "Rh", "Rh", "Rh", "Y", "Y", "Y", "Y", "Rh", "Rh", "Rh", "Rh", "Y", "Y", "Y", "Y"], "cartesian_positions_angstrom": [[-3.863, 7.608, -13.942], [0.743, 7.595, -13.972], [-1.575, 3.627, -13.83], [3.02, 3.636, -13.85], [-1.55, 6.322, -13.021], [5.432, 2.154, -12.705], [0.597, 2.192, -12.664], [3.049, 6.517, -12.619], [0.914, 4.926, -11.874], [2.979, 1.132, -11.912], [5.139, 4.903, -11.863], [3.036, 3.641, -11.479], [7.607, 1.188, -10.976], [-1.603, 4.11, -10.441], [0.28, 7.271, -10.297], [-3.361, 7.33, -10.293], [1.294, 4.025, -9.749], [3.428, 1.898, -9.737], [4.774, 4.039, -9.715], [3.092, 7.232, -9.75], [0.128, 1.933, -9.637], [5.919, 1.927, -9.587], [-3.073, 7.104, -7.902], [1.532, 4.416, -7.909], [-1.543, 4.427, -7.913], [-0.003, 7.106, -7.896], [4.607, 4.429, -7.877], [3.086, 1.773, -7.874], [3.071, 7.102, -7.882], [0.007, 1.769, -7.79], [6.14, 1.776, -7.756], [-1.539, 6.204, -7.33], [1.498, 6.216, -7.291], [4.649, 6.225, -7.286], [1.552, 0.845, -7.248], [-0.045, 3.572, -7.232], [6.189, 3.578, -7.218], [4.608, 0.838, -7.212], [3.071, 3.547, -7.235], [7.688, 0.887, -7.216], [1.539, 6.205, -5.372], [4.606, 0.882, -5.326], [3.072, 3.549, -5.349], [4.611, 6.21, -5.369], [7.69, 0.879, -5.334], [6.149, 3.558, -5.329], [-1.538, 6.209, -5.372], [1.547, 0.885, -5.346], [-0.0, 3.555, -5.338], [3.075, 7.09, -4.731], [6.146, 1.776, -4.722], [4.613, 4.443, -4.727], [-3.066, 7.093, -4.742], [0.007, 1.775, -4.727], [-1.539, 4.452, -4.727], [-0.01, 7.09, -4.737], [3.074, 1.77, -4.72], [1.535, 4.44, -4.727], [3.076, 7.103, -2.836], [6.152, 1.776, -2.836], [4.614, 4.44, -2.836], [-3.076, 7.103, -2.836], [0.0, 1.776, -2.836], [-1.538, 4.44, -2.836], [0.0, 7.103, -2.836], [3.076, 1.776, -2.836], [1.538, 4.44, -2.836], [0.0, 0.0, -2.205], [7.69, 2.664, -2.205], [6.152, 5.327, -2.205], [-1.538, 7.991, -2.205], [1.538, 2.664, -2.205], [0.0, 5.327, -2.205], [1.538, 7.991, -2.205], [4.614, 2.664, -2.205], [3.076, 5.327, -2.205], [0.0, 0.0, -0.312], [7.69, 2.664, -0.312], [6.152, 5.327, -0.312], [-1.538, 7.991, -0.312], [1.538, 2.664, -0.312], [0.0, 5.327, -0.312], [1.538, 7.991, -0.312], [4.614, 2.664, -0.312], [3.076, 5.327, -0.312], [3.076, 7.103, 0.312], [6.152, 1.776, 0.312], [4.614, 4.44, 0.312], [-3.076, 7.103, 0.312], [0.0, 1.776, 0.312], [-1.538, 4.44, 0.312], [0.0, 7.103, 0.312], [3.076, 1.776, 0.312], [1.538, 4.44, 0.312], [3.076, 7.103, 2.199], [6.152, 1.776, 2.199], [4.614, 4.44, 2.199], [-3.076, 7.103, 2.199], [0.0, 1.776, 2.199], [-1.538, 4.44, 2.199], [0.0, 7.103, 2.199], [3.076, 1.776, 2.199], [1.538, 4.44, 2.199], [1.538, 6.215, 2.83], [4.614, 0.888, 2.83], [3.076, 3.552, 2.83], [4.614, 6.215, 2.83], [7.69, 0.888, 2.83], [6.152, 3.552, 2.83], [-1.538, 6.215, 2.83], [1.538, 0.888, 2.83], [0.0, 3.552, 2.83], [1.543, 6.216, 4.727], [4.616, 0.889, 4.724], [3.082, 3.547, 4.725], [4.61, 6.213, 4.737], [7.687, 0.884, 4.74], [6.146, 3.544, 4.731], [-1.54, 6.214, 4.728], [1.537, 0.889, 4.733], [0.002, 3.546, 4.73], [3.076, 7.101, 5.367], [6.148, 1.77, 5.363], [4.612, 4.436, 5.358], [-3.08, 7.104, 5.348], [-0.004, 1.77, 5.359], [-1.545, 4.431, 5.333], [0.004, 7.107, 5.333], [3.081, 1.774, 5.348], [1.548, 4.437, 5.335], [3.082, 1.773, 7.239], [0.006, 7.105, 7.214], [1.555, 4.434, 7.218], [-3.084, 7.105, 7.246], [-1.552, 4.425, 7.216], [-0.007, 1.77, 7.262], [4.615, 4.435, 7.269], [3.075, 7.098, 7.286], [6.144, 1.768, 7.273], [3.083, -0.006, 7.845], [-0.001, 5.316, 7.768], [1.544, 2.66, 7.855], [-3.066, 5.331, 7.85], [3.075, 5.32, 7.905], [4.612, 7.99, 7.912], [4.606, 2.655, 7.91], [7.677, 2.661, 7.89], [1.527, 7.981, 7.91], [3.103, -0.014, 9.732], [0.005, 5.304, 9.607], [1.558, 2.659, 9.732], [-3.04, 5.35, 9.749], [3.078, 5.322, 9.862], [4.612, 8.004, 9.851], [7.672, 2.662, 9.808], [4.608, 2.656, 9.834], [6.135, -0.026, 9.827], [-0.024, 7.004, 10.355], [3.068, 1.735, 10.466], [1.485, 4.434, 10.345], [4.67, 4.451, 10.372], [0.008, 1.814, 10.407], [-3.028, 7.15, 10.392], [-1.47, 4.454, 10.363], [3.048, 7.114, 10.554], [6.136, 1.742, 10.533], [6.181, 5.396, 12.031], [0.155, 4.962, 12.263], [2.581, 1.19, 12.703], [0.733, 2.636, 12.585], [3.314, 3.952, 13.046], [0.837, 7.794, 13.012], [4.717, 7.602, 13.055], [7.132, 3.032, 13.103], [-1.72, 6.316, 14.211], [2.792, 6.211, 14.683], [5.08, 2.217, 14.703], [0.36, 1.951, 14.755], [0.425, 4.769, 15.118], [2.816, 0.814, 15.444], [5.305, 4.989, 15.394], [7.331, 0.782, 15.711], [2.816, 3.523, 16.393], [0.449, 7.456, 16.58], [-1.809, 3.479, 16.559], [-4.127, 7.517, 16.648], [-1.749, 6.14, 17.554], [0.535, 2.253, 17.599], [2.744, 6.033, 17.57], [5.032, 2.241, 17.61], [0.473, 4.826, 18.756], [2.786, 0.833, 18.67], [5.116, 4.854, 18.594], [7.391, 0.837, 18.696], [-4.145, 7.538, 19.62], [-1.81, 3.482, 19.68], [0.486, 7.517, 19.653], [2.757, 3.473, 19.738]]}}], "notes_on_the_results": {"notes": ["in 1 of its 3 cells the two crystals have mixed, so the interface isn't abrupt: the barrier there is that of the mixed layer found, and not of the contact's own crystal and face, and the interface energy includes the heat of that reaction, as far as this thin cell and short search let it go", "the search could add or remove atoms at the chemical potentials given, as if from a reservoir, and the interface energy includes what that gained; had the two crystals been their only source, with pure elements left over, the same cells would give 1.69 J/m², or less if those elements reacted in turn"]}, "run_times": ["structure search with the learned potential PET-MAD, 3 runs (152 to 198 atoms): 1,098 to 1,629 s each on 16 vCPUs (AMD EPYC).", "r²SCAN relaxation in our DFT code, 3 runs (152 to 198 atoms): 67 to 144 s each on 16 vCPUs (AMD EPYC).", "r²SCAN single point in our DFT code (152 atoms): 368 s on 16 vCPUs (AMD EPYC).", "r²SCAN single point in our DFT code, 2 runs (185 to 198 atoms): 144 to 171 s each on 16 vCPUs (AMD EPYC)."]}